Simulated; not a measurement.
{"formula": "C8H7BF3K", "space_group": "Pca2_1", "property": "spin–orbit splittings at the band edges", "method": {"name": "r²SCAN with spin–orbit coupling", "program": "dft", "known_error": "In our tests on 11 semiconductors with no atom heavier than tellurium, r²SCAN's split-off energies were typically 5% under the measured ones (in Carrier and Wei, arXiv:cond-mat/0403409), while its gaps are usually too narrow, and its spin splittings have had only one test against measurement (Sakano et al., arXiv:1205.3005)."}, "notes": ["The bands, and so the gap, were made self-consistent with spin–orbit coupling, with no atom moved.", "Coordinates of k are in the reciprocal axes of the conventional cell.", "The remaining notes are on the crystal's structure and ground state.", "The gap in r²SCAN+rVV10 is typically 20 to 30% too narrow, by our tests."], "structure": {"cell": {"a": 6.95, "b": 18.627, "c": 7.01}, "sites": [["K", "4a", 0.0643, 0.0756, -0.0245], ["B", "4a", 0.0318, 0.8967, -0.0155], ["C", "4a", 0.0025, 0.5557, 0.3133], ["C", "4a", 0.0167, 0.3052, 0.6608], ["C", "4a", 0.0334, 0.2345, 0.5715], ["C", "4a", 0.0766, 0.8241, 0.0951], ["C", "4a", 0.1206, 0.6775, 0.3003], ["C", "4a", 0.1298, 0.6086, 0.3754], ["C", "4a", 0.135, 0.4277, 0.6762], ["C", "4a", 0.1445, 0.3589, 0.6012], ["H", "4a", 0.01, 0.5019, 0.3722], ["H", "4a", 0.151, 0.2313, 0.4687], ["H", "4a", 0.1967, 0.8214, 0.1955], ["H", "4a", 0.221, 0.718, 0.3501], ["H", "4a", 0.236, 0.4682, 0.6285], ["H", "4a", 0.2367, 0.5964, 0.4835], ["H", "4a", 0.252, 0.3461, 0.4943], ["F", "4a", 0.061, 0.0507, 0.6054], ["F", "4a", 0.0986, 0.1143, 0.33], ["F", "4a", 0.1956, 0.9322, 0.9081]], "relaxed_in": "r²SCAN+rVV10", "starting_structure": "a measured one from the Crystallography Open Database"}, "values": {"r²SCAN_gap_without_the_coupling_eV": 3.41, "r²SCAN_gap_with_the_coupling_eV": 3.41, "valence_top_at": "Γ", "conduction_bottom_at": "zone-boundary point k = (0, 0.5, 0)", "valence_spin_splitting_meV": 0, "valence_spin_splitting_coefficient_α_eV_Å": "under 0.05", "conduction_spin_splitting_meV": 0, "conduction_spin_splitting_coefficient_α_eV_Å": "under 0.05"}, "ground_state": {"method": "r²SCAN+rVV10", "program": "dft", "energy_above_hull_meV_per_atom": 142, "magnetic_order": "none"}, "notes_on_the_results": {"notes": ["Without the coupling, neither edge is a threefold level that lies clear of the other bands, so no split-off energy is given.", "Spins at the valence edge: the band's two branches lie within 1 meV of each other. Near Γ they have no splitting that is linear in k, or one with a coefficient under 0.05 eV Å.", "Spins at the conduction edge: the band's two branches lie within 1 meV of each other. Near the zone-boundary point k = (0, 0.5, 0) they have no splitting that is linear in k, or one with a coefficient under 0.05 eV Å."]}, "run_times": {"this_property": ["r²SCAN single point, 2 runs (80 atoms): 12 s (12 k-points) and 27 s (50 k-points) on 16 vCPUs (AMD EPYC).", "r²SCAN single point with band energies, 2 runs (80 atoms, 12 k-points): 14 s (bands at 8 k-points) and 28 s (bands at 33 k-points) on 16 vCPUs (AMD EPYC).", "r²SCAN+SOC single point with band energies (80 atoms, 12 k-points, with a search for the band edges over many further k-points): 5.3 min on 16 vCPUs (AMD EPYC).", "Together these used 1.8 vCPU-hours."]}}